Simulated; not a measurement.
{"formula": "Li4(OH)3I", "space_group": "P2_1/m", "property": "spin–orbit splittings at the band edges", "method": {"name": "r²SCAN with spin–orbit coupling", "program": "dft", "known_error": "In our tests on 11 semiconductors with no atom heavier than tellurium, r²SCAN's split-off energies were typically 5% under the measured ones (in Carrier and Wei, arXiv:cond-mat/0403409), while its gaps are usually too narrow, and its spin splittings have had only one test against measurement (Sakano et al., arXiv:1205.3005)."}, "notes": ["The bands, and so the gap, were made self-consistent with spin–orbit coupling, with no atom moved.", "The crystal has an inversion, which with time reversal keeps every level twofold, so no band's spins are split.", "The remaining notes are on the crystal's structure and ground state.", "The gap in r²SCAN is typically 20 to 30% too narrow, by our tests.", "With spin–orbit coupling a gap in r²SCAN is usually too narrow, so it needn't be nearer the real one than the gap without."], "structure": {"cell": {"a": 5.436, "b": 7.798, "c": 6.954, "beta": 92.93}, "sites": [["Li", "2e", 0.0891, 0.25, 0.284], ["Li", "2e", 0.4201, 0.25, 0.0717], ["Li", "4f", 0.1525, 0.5287, 0.8801], ["O", "2e", 0.7402, 0.25, 0.2084], ["O", "4f", 0.2052, 0.0617, 0.1348], ["H", "2e", 0.665, 0.25, 0.3313], ["H", "4f", 0.294, 0.5198, 0.2161], ["I", "2e", 0.3296, 0.25, 0.6508]], "relaxed_in": "r²SCAN", "starting_structure": "a guess, made by putting other elements into another crystal's structure, and relaxing or resizing it with learned potentials"}, "values": {"r²SCAN_gap_without_the_coupling_eV": 4.99, "r²SCAN_gap_with_the_coupling_eV": 4.75, "valence_top_at": "Γ", "conduction_bottom_at": "Γ", "valence_spin_splitting_meV": 0, "valence_spin_splitting_coefficient_α_eV_Å": 0, "conduction_spin_splitting_meV": 0, "conduction_spin_splitting_coefficient_α_eV_Å": 0}, "ground_state": {"method": "r²SCAN", "program": "dft", "energy_above_hull_meV_per_atom": 0, "magnetic_order": "none"}, "notes_on_the_results": {"notes": ["Without the coupling, neither edge is a threefold level that lies clear of the other bands, so no split-off energy is given."]}, "run_times": {"this_property": ["r²SCAN+SOC single point with band energies (22 atoms, 36 k-points, with a search for the band edges over many further k-points): 12 s on 16 vCPUs (AMD EPYC)."]}}